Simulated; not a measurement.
{"formula": "GdHPo", "space_group": "P-6m2", "property": "Bader charges", "method": {"name": "r²SCAN, with Bader's analysis of the density", "program": "our DFT code", "known_error": "In our tests on over 100 crystals, our DFT code's and VASP's mean charges of an element differed by 0.01 e in the median, and by about 0.3 e at most, in perchlorates, where our DFT code's match a calculation with all the electrons."}, "notes": ["A Bader charge is not an oxidation state: in a salt it's usually smaller, and in an alloy it also counts how the atoms share the space.", "Our own script averages the atoms' charges, and gives any maximum of the density on a bond between two like atoms of a non-metal or metalloid to those atoms.", "The values leave out spin–orbit coupling.", "The remaining notes are on the crystal's structure and ground state.", "Nearly all the compounds of Po from which the hull is built are copies of like elements' compounds, so a missing competing phase is likelier than usual.", "Without spin–orbit coupling, the gap in r²SCAN of a compound of Pb, Bi or Po can be far wider than the real one, as it is in PbTe and Bi₂Te₃.", "With spin–orbit coupling a gap in r²SCAN is usually too narrow, so it needn't be nearer the real one than the gap without.", "r²SCAN can choose the wrong magnetic order, or give one to a crystal that really has none."], "values": {"mean_charges_e": {"Gd": 1.69, "H": -0.64, "Po": -1.05}, "mean_basin_volumes_Å3": {"Gd": 17.7, "H": 9.0, "Po": 37.4}}, "structure": {"cell": {"a": 4.104, "c": 4.398}, "sites": [["Gd", "1a", 0, 0, 0], ["H", "1c", "1/3", "2/3", 0], ["Po", "1f", "2/3", "1/3", 0.5]], "relaxed_in": "r²SCAN", "starting_structure": "a guess, made by putting other elements into another crystal's structure, with its cell estimated from like compounds, by learned potentials and a fit to DFT's volumes"}, "ground_state": {"method": "r²SCAN", "program": "our DFT code", "energy_above_hull_meV_per_atom": 0, "magnetic_order": "antiferromagnetic"}, "run_times": {"this_property": ["Our DFT code, r²SCAN single point with Bader charges (6 atoms, 405 k-points, spin-polarised): 44 s on 4 vCPUs (Intel Xeon)."]}}